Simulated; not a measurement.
{"step": "CH3CH* → CH3* + CH*", "face": "C54-TiSi₂(111)", "about": "Part of a network of reactions for the thermal atomic layer deposition of TiSi2 on itself. The slab was cut from the crystal at rev-vdW-DF2's lattice (a = 4.805, b = 8.267, c = 8.541 Å), and is 6.9 Å thick, with its lowest 42% of atoms held and Si outermost. In rev-vdW-DF2 it had the lowest surface energy of 26 endings of 9 low-index faces that aren't polar, each in its smallest cell, at chemical potentials midway between those of the film's equilibria with its two neighbouring solids. In rev-vdW-DF2's tests of this slab with Cl, CO and an adatom, a finer k-mesh than the energies' moved an energy of adsorption by up to 0.01 eV (1.1%), a wider cell (where the site was the same) by 0.006 eV (0.5%), and more held layers by 0.04 eV (3.5%), where the percentages are of those energies' mean size. The film is taken to be this form of the crystal, though it may grow in another, or be amorphous.", "method": "Plane-wave PAW DFT in our DFT code. rev-vdW-DF2 made the structures and vibrations, from starts that learned potentials proposed, and r²SCAN+rVV10, optB88-vdW and RPBE are single points on those structures. optB88-vdW is close kin to rev-vdW-DF2, so their agreement shows little, and RPBE has no dispersion, so it binds large fragments too weakly. A star marks what is adsorbed. Each fragment is alone in its cell on a clean face, where a film that grows is crowded and rough. Energies are electronic, with no zero-point energy unless they say so. The slab is Ti24Si48, with its lowest 30 atoms held, in a cell of 1.36 nm² by 22.5 Å, with a dipole correction. Its k-mesh is 2×2 shifted for structures and 3×3 for energies, which are extrapolated from a Gaussian smearing of 0.2 eV. Each energy had a search for lower electronic states. rev-vdW-DF2's also tested for a magnet, and the other methods have spin only where it found one. Wavenumbers are with the slab held still, so by the reduced mass the stretch of a bond to one of its atoms is too low, by up to about half where that atom is much the lighter. Reactants and products are each at their lowest found, and apart, from runs that aren't among those timed here. Atoms count as bonded within 1.22 times the sum of their covalent radii plus 0.1 Å, and hollows of different stacking aren't told apart.", "search": "The learned potential PET-MAD began 18 scans and 40 guesses with the bonds half made, and refined the lowest, which it also tried at 24 other places. Another learned potential climbed from 32 copies of the lowest tops. DFT tried 4 of the lowest paths, and a lower one may exist. Moves between sites and conformers are taken to be faster than the step. One calculator jumped between all these structures, which is the likely cause of any warning on its trajectory's energy.", "known_errors": ["Against 15 barriers of small molecules on Ru, Rh, Ir and NiAl, derived from measurements (three are those of functionals that match molecular beams, one of them RPBE), the mean absolute error was 0.41 eV (46% of the mean size) in rev-vdW-DF2, 0.50 (55%) in r²SCAN+rVV10, 0.35 (39%) in optB88-vdW and 0.16 (18%) in RPBE. On average rev-vdW-DF2 put the 7 from the gas 0.56 eV (77%) too low, the 5 splittings on the surface 0.29 eV (31%) too low and the 3 recombinations 0.28 eV (22%) too high. In rev-vdW-DF2, 29 differences between them of over 0.2 eV (0.87 on average) were 58% off, and 86% had the right sign. So rev-vdW-DF2 missed our pass mark (0.2 eV and 25%, with differences under 50% off and 85% right in sign). RPBE met it. Trends between faces are barely tested. No measured case had a halogen, a precursor or a large ligand, or was on Mo or a silicide.", "A random 162 steps were searched again on PET-MAD alone, about three times as hard and from another seed. In rev-vdW-DF2 its top was over 0.1 eV lower (about 14% of a typical barrier) in 24, and that much higher in 11. Only 10 of the lower ones were converged saddles that lead to the products, and those were at most 0.5 eV lower.", "As a test of the program alone, VASP made r²SCAN+rVV10 single points on the same structures for 1099 steps of smaller fragments without spin. Its barriers differed from our DFT code's by a mean 0.004 eV (0.6% of their mean size), and by at most 0.03."], "outcome": "The top is a saddle that was converged on DFT's forces, with a negative curvature along its mode. DFT relaxations from its two sides gave the structures before and after it. Those could stop at 0.05 eV/Å, so either may be a shelf and no true minimum.", "top_above_the_reactants_eV": {"rev-vdW-DF2": 1.73, "r²SCAN+rVV10": 1.84, "optB88-vdW": 1.76, "RPBE": 1.78, "range": "0.11 eV, 6% of their mean size (0.11 eV without RPBE)"}, "reaction_energy_eV": {"rev-vdW-DF2": -0.1, "r²SCAN+rVV10": -0.18, "optB88-vdW": -0.07, "RPBE": -0.02, "range": "0.16 eV, of values near zero (0.11 eV without RPBE)", "signs": "too near zero to tell"}, "rates": {"about": "By transition-state theory, at kT/h over the highest in free energy of the top and the two sides, with no tunnelling, diffusion or count of equivalent paths. Where two fragments meet, a constant is per site, and is to be multiplied by both coverages. The adsorbate's atoms vibrate harmonically on a rigid slab, with imaginary modes and those under 50 cm⁻¹ raised to that, which understates the entropy of what is loosely bound.", "°C": [200, 300, 400], "forward": {"rev-vdW-DF2_zero_point_change_to_the_top_eV": -0.12, "rev-vdW-DF2_prefactor_over_the_top_at_300_°C_per_s": "1.6e+13", "log10_rate_constant_per_s": {"rev-vdW-DF2": [-4.0, -1.0, 1.2], "r²SCAN+rVV10": [-5.2, -1.9, 0.4], "optB88-vdW": [-4.4, -1.2, 1.0], "RPBE": [-4.6, -1.4, 0.8], "range": [1.2, 0.9, 0.8], "range_without_RPBE": [1.2, 0.9, 0.8]}}, "backward": {"rev-vdW-DF2_zero_point_change_to_the_top_eV": -0.02, "rev-vdW-DF2_prefactor_over_the_top_at_300_°C_per_s": "1.1e+13", "log10_rate_constant_per_s": {"rev-vdW-DF2": [-6.3, -2.9, -0.5], "r²SCAN+rVV10": [-8.4, -4.6, -1.9], "optB88-vdW": [-6.3, -2.9, -0.5], "RPBE": [-6.0, -2.6, -0.3], "range": [2.4, 2.0, 1.6], "range_without_RPBE": [2.1, 1.7, 1.4]}}}, "in_rev-vdW-DF2": {"apart": {"CH3CH*": "C to 2 Si and 1 Ti; H to 1 Ti", "CH3*": "C to 1 Si", "CH*": "C to 2 Si and 2 Ti"}, "along_the_path": {"before": {"eV_against_the_top_on_the_structures_mesh": -1.58, "parting_C1–C3_Å": 1.54, "bonded": "C to 2 Si and 1 Ti"}, "top": {"eV_against_the_top_on_the_structures_mesh": 0.0, "parting_C1–C3_Å": 2.08, "bonded": "C to 2 Si and 2 Ti; C to 1 Si"}, "after": {"eV_against_the_top_on_the_structures_mesh": -1.95, "parting_C1–C3_Å": 3.04, "bonded": "C to 2 Si and 2 Ti; C to 1 Si"}}, "at_the_top": {"bonds_to_the_slab_Å": {"C1–Si(s)": [1.93, 1.94], "C1–Ti(s)": [2.18, 2.4], "C3–Si(s)": [2.25]}, "own_bonds_Å": {"C1–H2": 1.12, "C3–H4": 1.09, "C3–H5": 1.1, "C3–H6": 1.1}, "bader_charge_e": -1.63, "bader_charges_e": {"C1": -1.57, "H2": 0.07, "C3": -0.26, "H4": 0.05, "H5": 0.04, "H6": 0.04}, "work_function_eV": {"clean": 4.68, "with_it": 4.36}, "d_band_centre_of_the_bonded_atoms_when_clean_eV": 1.08, "largest_move_of_a_slab_atom_Å": 0.3, "wavenumbers_cm-1": "527i 86 162 222 282 428 608 652 738 762 1038 1129 1360 1405 2712 2934 3040 3072", "structure_Å": "C1 0.00 0.00 0.24; H2 1.10 0.08 0.45; C3 -0.26 0.75 2.15; H4 -0.28 -0.30 2.44; H5 -1.22 1.21 2.45; H6 0.61 1.27 2.57; Ti(s) 1.19 0.64 -1.75; Ti(s) -1.78 -0.14 -1.01; Si(s) 0.10 -1.75 -0.59; Si(s) -0.51 1.86 0.22"}}, "run_times": ["a search for a fragment's poses with the learned potential PET-MAD (78 atoms): 192 s on 16 vCPUs (AMD EPYC).", "a search for a step's saddles with the learned potential PET-MAD (78 atoms): 1,225 s on 16 vCPUs (AMD EPYC).", "rev-vdW-DF2 search for a saddle and its ends in our DFT code, with the learned potential PET-MAD choosing the steps, 2 runs (78 atoms): 385 to 1,006 s each on 16 vCPUs (AMD EPYC, Intel Xeon).", "rev-vdW-DF2 relaxation of a slab in our DFT code (72 atoms): 25 s on 16 vCPUs (AMD EPYC).", "rev-vdW-DF2 single point on a slab in our DFT code, with a search for lower electronic states, 3 runs (72 to 78 atoms): 15 to 280 s each on 16 vCPUs (AMD EPYC).", "r²SCAN+rVV10 single point on a slab in our DFT code, with a search for lower electronic states, 2 runs (72 to 78 atoms): 68 to 147 s each on 16 vCPUs (AMD EPYC).", "optB88-vdW single point on a slab in our DFT code, with a search for lower electronic states, 2 runs (72 to 78 atoms): 23 to 53 s each on 16 vCPUs (AMD EPYC).", "RPBE single point on a slab in our DFT code, with a search for lower electronic states, 2 runs (72 to 78 atoms): 31 to 51 s each on 16 vCPUs (AMD EPYC).", "searches for saddles and their ends with a learned potential, and not DFT (78 atoms): 29 s on one shared H100.", "rev-vdW-DF2 force constants of an adsorbate by finite differences in our DFT code (78 atoms): 645 s on 16 vCPUs (AMD EPYC)."]}